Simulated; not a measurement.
{"formula": "AuF3", "space_group": "R-3c", "property": "magnetic ground state among collinear orders", "method": {"name": "r²SCAN", "program": "dft", "known_error": "On insulators without a U in our tests, it told rightly whether a magnet has a net moment or is an antiferromagnet in 124 of 135, missed measured ordered moments by 0.4 μB on average, and gave an order to 9 of 22 that really have none. Its competing phases and elements may have used any of our builds. Put on one zero, their energies agreed within 0.13 meV per atom in nine of ten, but about one magnetic run in fifty ended in another state."}, "notes": ["The moments are spins alone, and a site's is that within a sphere whose radius is about 0.4 of its atom's shortest bond.", "The values with spin–orbit coupling rest on a further run, with no atom moved and the spins started along c. All the others leave it out."], "caution": "Some of these results are doubtful; see the notes after them.", "structure": {"cell": {"a": 5.75, "c": 14.425}, "sites": [["Au", "6b", 0, 0, 0], ["F", "18e", 0.4402, 0, 0.25]], "relaxed_in": "r²SCAN", "starting_structure": "a calculated one from the Alexandria database"}, "values": {"magnetic_order": "antiferromagnetic", "kind_of_order_is_decided_in_this_method": true, "net_moment_μB_per_formula_unit": 0.0, "site_moments_μB": {"Au": [0.53, -0.53]}, "with_spin_orbit": {"sizes_of_spin_moments_μB": {"Au": 0.5}}, "without_it_on_the_same_k_points": {"sizes_of_spin_moments_μB": {"Au": 0.55}}, "list_of_orders": [{"order": "the ground state's order (spins opposed in all of the Au–Au pairs at 4.10 Å)", "energy_meV_per_magnetic_atom": -27}, {"order": "no moments", "energy_meV_per_magnetic_atom": 0}]}, "ground_state": {"method": "r²SCAN", "program": "dft", "energy_above_hull_meV_per_atom": 115}, "notes_on_the_results": {"notes": ["By their coarse meshes of k-points, the list's energies can be several meV off.", "The crystal lies 115 meV per atom above another structure of this formula, one from the Materials Project in space group P6_122.", "Spins are opposed in all of the Au–Au pairs at 4.10 Å and in none at 5.75 Å. The spins form alternating (001) layers, 2.4 Å apart. The pairs that F bridges at over 140° are Au–F–Au at 4.10 Å (161°), all opposed.", "This is the lowest state found from 13 collinear starts. The list's distances and energies, per Au, are from rougher runs with fewer k-points, on one structure close to the final one. With the two compared states relaxed and with the full k-points, this state lies 20 meV per Au below the state without moments. In the list, the state at 0 is a metal.", "Without a U, the gap in r²SCAN of a compound with moments on an open d shell can be several times too narrow."]}}